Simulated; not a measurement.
{"formula": "Y3RhPt2In2Ge", "space_group": "Amm2", "property": "optical response and colour of a metal", "method": {"name": "r²SCAN", "program": "dft", "known_error": "In our tests on 21 metals, its reflectance near 633 nm missed the measured one by 4 percentage points in the median, but by 19 to 28 in copper, TiN and AuAl₂, and in an earlier test by 38 in VN."}, "notes": ["The spectrum is that of independent particles, without local fields or spin–orbit coupling. The free electrons' damping isn't calculated, but taken as 0.1 eV. The transitions between bands are smeared by 0.1 eV, and their lifetimes, which would smooth peaks and dips, are left out.", "A reflectance is a flat surface's at normal incidence, and the colour is that of its mirror reflection in daylight. They and ε are means over polarisations. The film is free-standing and has that mean ε, and the sunlight is AM1.5G. The sphere is far smaller than the wavelength, and a value for a range is a mean over photon energy.", "The lowest plasmon is taken as the first energy at which ε₁ rises through zero with an ε₂ under 2, or under 5 if that zero is sharp. The strongest peak of energy loss can lie far higher. Over 8 eV ε₁ often grazes zero, so the plasmon can be many eV wide, and another zero could have counted. Its energy hasn't been tested against measurement."], "values": {"unscreened_plasma_energy_of_free_electrons_eV": 3.61, "least_unscreened_plasma_energy_over_polarisations_eV": 2.72, "polarisation_of_plasmon_and_onset": "along a", "lowest_plasmon_eV": 13.82, "interband_onset_eV": null, "reflectance_percent": {"450 nm": 48, "550 nm": 47, "633 nm": 47, "650 nm": 48}, "permittivity_at_633_nm": {"ε1": 5.1, "ε2": 17}, "interband_ε2": {"0.5 eV": 54, "0.75 eV": 32, "1 eV": 20, "1.25 eV": 19, "1.5 eV": 13, "2 eV": 17, "3 eV": 15, "5 eV": 8.4}, "colour_CIELAB": {"L*": 74, "a*": 0, "b*": -1, "C*": 1}, "sunlight_absorbed_by_an_opaque_piece_percent": 48, "daylight_through_a_10_nm_film_percent": 26, "width_of_hyperbolic_range_eV": 0.0, "absorption_of_a_small_sphere_in_water_um2_per_um3": {"400 to 700 nm": 13, "700 to 1350 nm": 7.3}, "mean_interband_ε2_from_800_to_2500_nm": 25}, "structure": {"cell": {"a": 3.757, "b": 13.111, "c": 7.577}, "sites": [["Y", "2a", 0, 0, 0], ["Y", "4d", 0, 0.2003, 0.3685], ["Rh", "2a", 0, 0, 0.532], ["Pt", "4e", 0.5, 0.1673, 0.0758], ["In", "4e", 0.5, 0.1236, 0.7044], ["Ge", "2b", 0.5, 0, 0.314]], "relaxed_in": "r²SCAN", "starting_structure": "a calculated one from the Open Quantum Materials Database"}, "ground_state": {"method": "r²SCAN", "program": "dft", "energy_above_hull_meV_per_atom": 24, "magnetic_order": "none"}, "notes_on_the_results": {"notes": ["The free electrons' plasma energy is 3.61 eV (4.7 along a, 3.2 along b and 2.7 along c). The plasmon is given for light polarised along a, where the crystal conducts best. That polarisation's ε₁ first rises through zero at 1.49 eV, but with an ε₂ of 13 that is too damped to count as a plasmon. The lowest zero that is sharp, or has little loss, is the plasmon at 13.82 eV.", "Up to 8 eV, the mean ε₂ of the transitions between bands has a local peak of 18 at 1.9 eV. For light polarised along a, the ε₂ of the transitions between bands is already over 1 at 0.3 eV, the lowest energy that is looked at, so no onset is given. A clear window, in which it stays under 1 just above the plasmon, is looked for only where the plasmon lies under 5 eV.", "At 633 nm, depending on the polarisation, it reflects 45% along a, 53% along b and 44% along c, a contrast of 9 points.", "Between 0.5 and 5 eV, a small sphere of it in water absorbs with its most prominent peak at 1.44 eV, where its cross-section for each volume is 10 μm² per μm³ and ε is 0.35 + 12i for the polarisation that absorbs most. By 5 eV that cross-section has risen further, to 62. The sphere's plasmon needs ε₁ near −3.5 and a small ε₂.", "From 2.94 eV to 3.69 eV, ε₁ is negative for one polarisation and positive for another, and that is the widest of several such stretches. But to count as hyperbolic it has to be larger in size than ε₂ in both, and no such range is 0.05 eV wide. Within that stretch it comes nearest at 3.15 eV, where ε is 0.95 + 13i along a, −2.2 + 14i along b and 1.9 + 13i along c."]}, "run_times": {"this_property": ["r²SCAN single point with independent-particle optics (9 atoms, 360 k-points, 90-point k-mesh for the optics, 150 bands, k·p interpolation between the k-points): 1.7 min on 4 vCPUs (AMD EPYC)."]}}